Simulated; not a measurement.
{"formula": "Y2Ni5Pt5", "space_group": "Pmmm", "property": "magnetic ground state among collinear orders", "method": {"name": "r²SCAN", "program": "dft", "known_error": "On metals of V to Ni other than oxides and halides in our tests, it told rightly whether a magnet has a net moment or is an antiferromagnet in 82 of 96, made strong magnets' net moments 14% too large on average, and gave moments to 13 of 22 that have no magnetic order. Its competing phases and elements may have used any of our builds. Put on one zero, their energies agreed within 0.13 meV per atom in nine of ten, but about one magnetic run in fifty ended in another state."}, "notes": ["The moments are spins alone, and a site's is that within a sphere whose radius is about 0.4 of its atom's shortest bond.", "A label such as Y1 counts that element's sites, in the structure's order.", "The values with spin–orbit coupling rest on a further run, with no atom moved and the spins started along c. All the others leave it out.", "Moments that are too large can reverse the polarisation's sign, as they do in iron.", "In our tests r²SCAN made most magnetic metals' net moments too large, a few by over half. A weak moment can be several times too large, and even a large one may not be real."], "caution": "Some of these results are doubtful; see the notes after them.", "structure": {"cell": {"a": 4.233, "b": 4.99, "c": 8.954}, "sites": [["Y", "1a", 0, 0, 0], ["Y", "1g", 0, 0.5, 0.5], ["Ni", "1d", 0.5, 0, 0.5], ["Ni", "4v", 0.5, 0.2495, 0.2589], ["Pt", "1f", 0.5, 0.5, 0], ["Pt", "2q", 0, 0, 0.3347], ["Pt", "2r", 0, 0.5, 0.18]], "relaxed_in": "r²SCAN", "starting_structure": "a calculated one from the Alexandria database"}, "values": {"magnetic_order": "ferromagnetic", "kind_of_order_is_decided_in_this_method": true, "net_moment_μB_per_formula_unit": 3.47, "magnetisation_T": 0.21, "site_moments_μB": {"Y1": -0.04, "Y2": -0.04, "Ni1": 0.7, "Ni2": 0.66, "Pt1": 0.12, "Pt2": 0.16, "Pt3": 0.12}, "spin_polarisation_at_fermi_level_percent": -37, "with_spin_orbit": {"sizes_of_spin_moments_μB": {"Ni": 0.69, "Pt": 0.15}, "net_spin_moment_μB_per_formula_unit": 3.69}, "without_it_on_the_same_k_points": {"sizes_of_spin_moments_μB": {"Ni": 0.71, "Pt": 0.16}, "net_spin_moment_μB_per_formula_unit": 3.82}, "list_of_orders": [{"order": "parallel spins", "energy_meV_per_magnetic_atom": 0}, {"order": "spins opposed in none of the Ni2–Ni2 pairs at 2.50 Å, none of the Ni1–Ni1 pairs at 4.23 Å and all of the Ni2–Ni2 pairs at 4.64 Å", "energy_meV_per_magnetic_atom": 6.3}, {"order": "spins opposed in none of the Ni2–Ni2 pairs at 2.50 Å, all of the Ni1–Ni1 pairs at 4.23 Å and all of the Ni2–Ni2 pairs at 4.64 Å", "energy_meV_per_magnetic_atom": 16.9}]}, "ground_state": {"method": "r²SCAN", "program": "dft", "energy_above_hull_meV_per_atom": 53}, "notes_on_the_results": {"notes": ["By their coarse meshes of k-points, the list's energies can be several meV off.", "The polarisation is averaged over about 0.1 eV, and is negative since it favours the minority spin.", "This is the lowest state found from 20 collinear starts. The list's distances and energies, per Ni, are from rougher runs with fewer k-points, on the structure relaxed from parallel spins. With the two compared states relaxed and with the full k-points, the best other state lies 6.0 meV per Ni higher. The list leaves out further states, from +26 up."]}}